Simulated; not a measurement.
{"formula": "ScPdAgAl", "space_group": "F-43m", "property": "Bader charges", "method": {"name": "r²SCAN, with Bader's analysis of the density", "program": "our DFT code", "known_error": "In our tests on over 100 crystals, our DFT code's and VASP's mean charges of an element differed by 0.01 e in the median, and by about 0.3 e at most, in perchlorates, where our DFT code's match a calculation with all the electrons."}, "notes": ["A Bader charge is not an oxidation state: in a salt it's usually smaller, and in an alloy it also counts how the atoms share the space.", "Our own script averages the atoms' charges, and gives any maximum of the density on a bond between two like atoms of a non-metal or metalloid to those atoms.", "Electrons between the atoms, as in an electride, count as an atom's unless the density has a maximum there."], "structure": {"cell": {"a": 6.45}, "sites": [["Sc", "4a", 0, 0, 0], ["Pd", "4c", 0.25, 0.25, 0.25], ["Ag", "4d", 0.75, 0.75, 0.75], ["Al", "4b", 0.5, 0.5, 0.5]], "relaxed_in": "r²SCAN", "starting_structure": "a calculated one from the Open Quantum Materials Database"}, "values": {"mean_charges_e": {"Sc": 1.6, "Pd": -1.52, "Ag": -1.02, "Al": 0.94}, "mean_basin_volumes_Å3": {"Sc": 10.4, "Pd": 23.3, "Ag": 21.4, "Al": 12.0}}, "ground_state": {"method": "r²SCAN", "program": "our DFT code", "energy_above_hull_meV_per_atom": 49, "magnetic_order": "none"}, "run_times": {"this_property": ["Our DFT code, r²SCAN single point with Bader charges (4 atoms, 15×15×15 k-mesh): 10 s on 4 vCPUs (AMD EPYC)."]}}